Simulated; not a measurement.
{"formula": "W3B2", "space_group": "P4/mbm", "property": "relaxed structure and formation energy", "method": {"name": "r²SCAN", "program": "our DFT code", "known_error": "On alloys and other crystals with few anions or none in our tests, it missed measured formation enthalpies by 0.05 eV per atom and volumes by 1.5% on average. Its competing phases and elements may have used one too. Put on one zero, their energies agreed within 0.13 meV per atom in nine of ten, but about one magnetic run in fifty ended in another state."}, "notes": ["A learned potential took the relaxation's first steps, and DFT finished it. No distortion of lower symmetry was looked for, except any that an order of spins or orbitals brings, so the crystal may be unstable against one.", "The values with spin–orbit coupling rest on a further run, with no atom moved. All the others leave it out. In our tests on six compounds, our DFT code and VASP differed by 0.01 eV per atom on average in the coupling's effect on the formation energy.", "The hull is built from a list of measured and predicted phases of these elements, in the same method. Most of those were relaxed by a learned potential and then loosely by DFT, which in a few left the potential's cell as it was.", "In our tests the cohesive energies of 22 transition metals missed by 0.4 eV per atom on average, and a compound carries its elements' errors in proportion.", "The states at the Fermi level are averaged over about 0.1 eV.", "A label such as W1 counts that element's sites, in the structure's order.", "The formation energy is relative to bcc W and α-rhombohedral B.", "Our list of phases has no other structure of this formula, so none was compared."], "values": {"formation_energy_eV_per_atom": -0.277, "energy_above_hull_meV_per_atom": 34, "cohesive_energy_eV_per_atom": 7.53, "band_gap_eV": 0.0, "states_at_fermi_level_per_eV_per_atom": 0.4, "unenhanced_sommerfeld_coefficient_mJ_per_K2_per_mol_of_atoms": 0.94, "density_g_per_cm3": 16.58, "volume_Å3_per_atom": 11.48, "magnetic_order": "none", "formation_energy_with_spin_orbit_eV_per_atom": -0.258, "band_gap_with_spin_orbit_eV": 0.0, "states_at_fermi_level_with_spin_orbit_per_eV_per_atom": 0.41, "dimensions_of_bonding": 3, "is_polar": false, "nearest_neighbours_Å": {"B–B": 2.0, "W–B": 2.36}, "neighbours": {"W1": "4 B at 2.41 Å and 10 W (8 at 2.74 and 2 at 3.16 Å)", "W2": "6 B (4 at 2.36 and 2 at 2.41 Å) and 11 W at 2.74 to 3.17 Å", "B": "1 B at 2.00 Å and 8 W (4 at 2.36 and 4 at 2.41 Å)"}, "lowest_mixture_of_other_formulas": [{"formula": "W2B", "space_group": "I4/mcm", "share_of_atoms": 0.6, "formation_energy_eV_per_atom": -0.266, "structure_is_from": "the Materials Project"}, {"formula": "WB", "space_group": "I4_1/amd", "share_of_atoms": 0.4, "formation_energy_eV_per_atom": -0.379, "structure_is_from": "the Materials Project"}], "energy_above_that_mixture_meV_per_atom": 34}, "structure": {"cell": {"a": 6.029, "c": 3.158}, "sites": [["W", "2a", 0, 0, 0], ["W", "4h", 0.1688, 0.6688, 0.5], ["B", "4g", 0.3828, 0.8828, 0]], "relaxed_in": "r²SCAN", "before_relaxation": {"source": "a calculated one, made by putting other elements into a structure from the Materials Project or the Crystallography Open Database and relaxing it with the learned potential PET-OMat", "space_group": "P4/mbm", "cell": {"a": 6.057, "c": 3.177}, "sites": [["W", "2a", 0, 0, 0], ["W", "4h", 0.1683, 0.6683, 0.5], ["B", "4g", 0.3826, 0.8826, 0]]}}, "notes_on_the_results": {"notes": ["The relaxed crystal is itself among the listed phases, one built by analogy with a form of Mo₃B₂.", "No lower state came from starting with parallel spins."]}, "run_times": {"relaxation_and_ground_state": ["The learned potential PET-MAD, first guess at the structure, which DFT may not use (10 atoms): 12 s on 4 vCPUs (AMD EPYC).", "Our DFT code, r²SCAN single point, 5 runs (10 atoms): from 6 s (256 k-points, light settings) to 9 s (704 k-points) on 4 vCPUs, summing to 39 s.", "Our DFT code, r²SCAN relaxation (10 atoms, 350 k-points, 5 steps): 16 s on 4 vCPUs (Intel Xeon).", "Our DFT code, r²SCAN single point with band energies (10 atoms, 400 k-points, bands at 198 k-points): 7 s on 16 vCPUs (Intel Xeon).", "Our DFT code, r²SCAN single point with density of states (10 atoms, 225 k-points, 1,800-point k-mesh for the density of states): 9 s on 4 vCPUs (AMD EPYC).", "Our DFT code, r²SCAN+SOC single point with density of states (10 atoms, 225 k-points, 1,800-point k-mesh for the density of states): 18 s on 16 vCPUs (AMD EPYC).", "Together these used 12 vCPU-minutes."]}}